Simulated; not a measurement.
{"compound": "Y(ptac)3(bipy)", "formula": "C34H38F9N2O6Y", "g_per_mol": 830.6, "ligands_with_charges_guessed_from_their_bond_lengths": {"ptac": "CC(C)(C)C(=O)C=C([O-])C(F)(F)F, bound by 2 O in the start", "bipy": "c1ccnc(c1)-c1ccccn1, bound by 2 N in the start"}, "crystal": "This packing is hypothetical. The start is the measured structure of Er(ptac)3(bipy) (at 293 K, Pablo Martin-Ramos et al., 2013, doi:10.1039/C3TC00649B; COD 7233199), with its Er replaced by Y. A real crystal of the compound, if there is one, may pack or join in another way, which would probably make it less volatile. As it's used here, it's in P-1 and is made of molecules, with 2 C34H38F9N2O6Y in a primitive cell.", "method": "Plane-wave PAW DFT in VASP 6.6.1, at 520 eV, without spin–orbit coupling. rev-vdW-DF2 relaxed the crystal, with its cell and in its starting symmetry unless a mode at Γ proved clearly unstable, and the free molecule. r²SCAN-D4, r²SCAN+rVV10 and, in all but the dearest crystals, PBE0-D4 are single points on those structures. The compound is taken to stay this crystal and to evaporate whole: melting, other crystal forms, the loss of a ligand and decomposition weren't calculated, so a value doesn't show that it can be sublimed. Each molecule is in a cube that keeps it over 9 Å from its images, with a dipole correction. The crystal's k-mesh is 2×2×1 for its energies, in a primitive cell of 9.5×12.0×17.5 Å, and repeats over at least 10.5 Å for its relaxation. PBE0's exact exchange is cut off at 7 Å in both phases. No larger or smaller molecule was tried in the vapour. Its vibrations weren't calculated, so it has no vapour pressure, and the crystal's stability is untested.", "known_errors": ["In a check against measurements, rev-vdW-DF2 met our marks for enthalpies and temperatures, but missed our mark for changes between like compounds. They're mostly halides, carbonyls, cyclopentadienyls and β-diketonates, with no amide or alkoxide. Some vibrations, single points and gases' shapes were redone after its first scores.", "On 69 measured crystals the enthalpy's mean error was 13% in rev-vdW-DF2, 13% in r²SCAN-D4, 19% in r²SCAN+rVV10 and 11% in PBE0-D4, with biases of +8%, +3%, +17% and +3%. Part of that is the measurements', as two of one compound differ by 13% on average, in the 39 that have several. In rev-vdW-DF2 the change between 92 like pairs was off by 14 kJ/mol (81% of its mean size), with the right sign in 40 of the 53 changes of 10 kJ/mol or more.", "On 29, the kelvins at which a measured pressure is reached were off by 8%, 12%, 8% and 12%, in that order of methods, and the pressures by a mean 1.0, 1.6, 1.0 and 1.7 powers of ten. For the 16 metal-organics, hypothetical packings included, log10 of the calculated pressure over the measured one averaged +1.2, +1.9, +0.1 and +2.4, and 9 M(acac)3's entropies of sublimation were 12 to 20% too high, which r²SCAN+rVV10's high enthalpies offset.", "Hypothetical packings were off by 24% in 25 enthalpies and 15% in 6 temperatures, in rev-vdW-DF2. The worst temperature, ZrBr4's, was off by -44%.", "A second DFT program, our DFT code, repeated 44 early crystals' static energies on the same structures. It differed by a mean 1.5% in r²SCAN+rVV10, but was always lower in rev-vdW-DF2: by 4 to 7% for compounds with carbon, and by up to 18% for halides.", "In small crystals, 680 eV (six tested) or finer grids (five) moved the static energies by 0.6% at most. Another 3 Å on the least vacuum and the mesh's least repeat (eleven) moved them by up to 0.3%, or 2% in SbI3. A larger cell for the vibrations moved six crystals' entropies by up to 1.6%, and their lowest optical modes by up to 7%, but in 39 whose first cell had forces of over 0.04 eV/Å it moved the entropy by up to 6%, and in 17 of those a low mode by 10 to 58%. ", "For a random 30 early molecules of over 35 atoms, a longer search of the gas's shapes, from another seed, gained at most 0.6 kJ/mol (0.3% of the static energy). "], "spin": {"net_unpaired_electrons": "0", "about": "No other spin of the crystal's own molecule was calculated."}, "sublimation": [{"change": "Y(ptac)3(bipy), crystal → Y(ptac)3(bipy), gas", "static_energy_kJ_per_mol": {"rev-vdW-DF2": 208.7, "r²SCAN-D4": 192.5, "r²SCAN+rVV10": 226.5, "PBE0-D4": 181.6, "range": "44.9 kJ/mol, 22% of their mean size"}, "enthalpy_at_298_K_kJ_per_mol_guessed_as_2RT_less": {"rev-vdW-DF2": 203.8, "r²SCAN-D4": 187.6, "r²SCAN+rVV10": 221.6, "PBE0-D4": 176.7, "range": "44.9 kJ/mol, 23% of their mean size"}}], "parts_of_the_first_static_energy_kJ_per_mol": {"parting_the_rigid_molecules_in_rev-vdW-DF2": 225.7, "their_relaxing_in_the_gas_in_rev-vdW-DF2": -16.9, "the_D4_term_of_r²SCAN-D4": 115.8, "the_D4_term_of_PBE0-D4": 186.4}, "in_rev-vdW-DF2": {"mean_bonds_Å": {"relaxed_crystal": {"Y–O": 2.324, "Y–N": 2.538}, "gas": {"Y–O": 2.314, "Y–N": 2.548}}, "crystal": {"density_g_per_cm3": 1.497, "short_contacts_between_molecules_Å": {"O···H": 2.45, "F···H": 2.43, "C···H": 2.74, "Y···C": 4.17}, "space_group": "P-1", "hall_symbol": "-P 1", "cell_Å_and_degrees": [9.473, 11.979, 17.473, 98.974, 102.964, 102.414], "fractional_sites": "Y 0.4463 0.4531 0.2427; F 0.0537 0.1246 0.2500; F 0.0219 0.2415 0.3512; F 0.1313 0.1011 0.3732; F 0.1395 0.7401 0.1928; F 0.1027 0.6967 0.3057; F 0.2419 0.8693 0.3067; F 0.0061 0.3109 0.0040; F 0.9236 0.1853 0.0731; F 0.0139 0.1281 0.9727; O 0.2606 0.3418 0.2887; O 0.3071 0.5891 0.2572; O 0.2449 0.3577 0.1279; O 0.5684 0.4134 0.3612; O 0.6125 0.6274 0.3154; O 0.4754 0.2690 0.2021; N 0.6911 0.4680 0.2056; N 0.4798 0.5614 0.1304; C 0.9583 0.4704 0.1635; C 0.5198 0.6909 0.0138; C 0.9262 0.4161 0.2248; C 0.3846 0.6698 0.0349; C 0.8569 0.5255 0.1250; C 0.6337 0.6456 0.0513; C 0.3973 0.2614 0.3901; C 0.4851 0.7757 0.3184; C 0.2532 0.1556 0.1066; C 0.7909 0.4166 0.2434; C 0.3703 0.6053 0.0938; C 0.7241 0.5240 0.1480; C 0.6103 0.5796 0.1090; C 0.2713 0.2697 0.3349; C 0.3437 0.7000 0.2833; C 0.1913 0.2494 0.0956; C 0.5417 0.3386 0.4038; C 0.6173 0.7349 0.3335; C 0.3973 0.1702 0.1590; C 0.1201 0.1833 0.3276; C 0.2077 0.7528 0.2728; C 0.0338 0.2180 0.0359; C 0.6641 0.4314 0.5459; C 0.6538 0.2185 0.4979; C 0.8212 0.3755 0.4558; C 0.8350 0.8397 0.2962; C 0.8737 0.7613 0.4230; C 0.7713 0.9374 0.4179; C 0.5943 0.0887 0.1181; C 0.5454 0.0732 0.2519; C 0.3606 0.9485 0.1257; C 0.6700 0.3386 0.4752; C 0.7733 0.8197 0.3693; C 0.4712 0.0685 0.1632; H 0.0623 0.4697 0.1467; H 0.5367 0.7412 0.9681; H 0.0051 0.3743 0.2571; H 0.2913 0.7024 0.0066; H 0.8812 0.5688 0.0773; H 0.7396 0.6603 0.0350; H 0.3828 0.1953 0.4259; H 0.4931 0.8682 0.3368; H 0.1891 0.0689 0.0718; H 0.7590 0.3741 0.2901; H 0.2668 0.5874 0.1127; H 0.7563 0.4384 0.5991; H 0.5571 0.4084 0.5621; H 0.6769 0.5178 0.5299; H 0.6416 0.1491 0.4455; H 0.5578 0.1946 0.5231; H 0.7554 0.2205 0.5440; H 0.8315 0.3096 0.4072; H 0.9129 0.3834 0.5094; H 0.8354 0.4601 0.4376; H 0.8390 0.7561 0.2613; H 0.9494 0.8978 0.3172; H 0.7648 0.8809 0.2561; H 0.8798 0.6779 0.3891; H 0.8305 0.7436 0.4747; H 0.9879 0.8198 0.4464; H 0.8872 0.9922 0.4433; H 0.7211 0.9261 0.4683; H 0.7100 0.9868 0.3806; H 0.6545 0.0195 0.1216; H 0.6766 0.1738 0.1451; H 0.5456 0.0858 0.0541; H 0.4610 0.0588 0.2861; H 0.6263 0.1584 0.2804; H 0.6054 0.0042 0.2550; H 0.2653 0.9348 0.1526; H 0.4187 0.8797 0.1364; H 0.3161 0.9365 0.0602"}, "gas": {"Y(ptac)3(bipy)": {"search": "The learned potential OrbMol-v2 relaxed 32 shaken starts, with any groups turned, and no other isomer tried. DFT relaxed the shape that it has in the crystal's start, and the potential's lowest. The second ended lower, by 1.0 kJ/mol.", "ligand_atoms_at_bonding_distance": "Y has 2 N and 6 O", "dipole_D": 13.67, "structure_Å": "Y 0.203 -0.053 0.002; F -4.605 0.172 -0.509; F -4.547 1.150 1.458; F -5.281 -0.914 1.272; F 0.741 4.852 0.129; F -0.727 4.560 1.740; F 1.337 5.126 2.226; F -0.803 1.927 -4.566; F -2.262 2.712 -3.123; F -2.882 1.218 -4.605; O -2.031 0.249 0.477; O 0.172 2.150 0.693; O -0.536 0.863 -1.972; O -0.312 -1.611 1.634; O 1.865 0.169 1.622; O -0.760 -1.803 -1.193; N 2.074 -1.673 -0.568; N 2.229 0.907 -1.227; C 4.214 -3.445 -0.708; C 4.540 2.140 -2.163; C 2.957 -3.889 -0.302; C 3.347 2.853 -2.075; C 4.381 -2.107 -1.050; C 4.555 0.797 -1.798; C -2.675 -1.672 1.765; C 2.017 2.455 2.202; C -2.065 -0.758 -2.866; C 1.916 -2.965 -0.251; C 2.214 2.194 -1.602; C 3.287 -1.235 -0.971; C 3.374 0.200 -1.337; C -2.889 -0.515 1.013; C 0.931 2.858 1.426; C -1.452 0.487 -2.773; C -1.377 -2.134 2.097; C 2.424 1.098 2.284; C -1.664 -1.872 -2.083; C -4.341 -0.031 0.811; C 0.570 4.357 1.396; C -1.865 1.585 -3.771; C -0.764 -2.570 4.441; C -2.458 -4.088 3.368; C -0.058 -4.193 2.659; C 4.633 -0.031 2.316; C 2.999 -0.363 4.198; C 4.230 1.816 3.968; C -3.838 -3.099 -1.962; C -2.189 -3.647 -3.794; C -1.706 -4.300 -1.420; C -1.189 -3.262 3.127; C 3.578 0.661 3.201; C -2.343 -3.233 -2.318; H 5.059 -4.134 -0.761; H 5.453 2.621 -2.520; H 2.779 -4.930 -0.029; H 3.285 3.903 -2.362; H 5.357 -1.749 -1.374; H 5.478 0.225 -1.876; H -3.545 -2.181 2.167; H 2.537 3.211 2.781; H -2.844 -0.887 -3.612; H 0.910 -3.254 0.055; H 1.252 2.703 -1.517; H -0.572 -3.328 5.217; H -1.554 -1.894 4.805; H 0.153 -1.982 4.288; H -2.838 -4.531 2.433; H -3.263 -3.490 3.821; H -2.231 -4.912 4.063; H -0.328 -4.704 1.719; H 0.127 -4.966 3.422; H 0.871 -3.629 2.498; H 4.190 -0.885 1.784; H 5.464 -0.398 2.940; H 5.048 0.670 1.572; H 2.529 -1.198 3.659; H 2.241 0.103 4.848; H 3.804 -0.758 4.839; H 3.512 2.324 4.629; H 4.668 2.563 3.288; H 5.043 1.424 4.599; H -4.343 -4.064 -2.130; H -4.341 -2.337 -2.574; H -3.965 -2.825 -0.903; H -1.127 -3.711 -4.077; H -2.681 -2.939 -4.476; H -2.645 -4.639 -3.949; H -2.216 -5.264 -1.575; H -1.793 -4.025 -0.359; H -0.638 -4.432 -1.652"}}}, "run_times": ["r²SCAN single point on a molecule, to choose its spin, in VASP (90 atoms): 114 s on 32 vCPUs (AMD EPYC).", "rev-vdW-DF2 relaxation of a crystal and its cell in VASP (180 atoms): 2,938 s on 16 vCPUs (Intel Xeon).", "single points on a crystal, up to r²SCAN+rVV10, in VASP (180 atoms): 1,579 s on 16 vCPUs (AMD EPYC).", "single points on a crystal, up to PBE0, in VASP (180 atoms): 12,670 s on 32 vCPUs (Intel Xeon).", "rev-vdW-DF2 single point on a molecule in its crystal's shape, in VASP (90 atoms): 231 s on 32 vCPUs (AMD EPYC).", "a search of a molecule's shapes, with the learned potential OrbMol-v2 (90 atoms): 421 s on 8 vCPUs (Intel Xeon).", "rev-vdW-DF2 relaxation of a molecule in VASP, 2 runs (90 atoms): 3,442 to 4,975 s each on 32 vCPUs (AMD EPYC).", "single points on a molecule, up to r²SCAN+rVV10, in VASP (90 atoms): 869 s on 32 vCPUs (AMD EPYC).", "single points on a molecule, up to PBE0, in VASP (90 atoms): 2,870 s on 32 vCPUs (AMD EPYC)."]}